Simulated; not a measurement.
{"formula": "Y4CoSe2S", "space_group": "P2/m", "property": "band gap", "method": {"name": "HSE06, without phonons or spin–orbit coupling", "program": "dft", "known_error": "In our tests HSE06 left no gap in two magnets that are measured to have one of about 1 eV or more."}, "notes": ["The calculation keeps the crystal's symmetry, so it could miss a gap that needs orbitals or charges to order, or atoms to pair.", "The remaining notes are on the crystal's structure and ground state.", "r²SCAN can give a metal moments that are too large, or that the real one lacks, and can choose the wrong order."], "caution": "The crystal's structure or ground state is in some doubt; see the notes after the results.", "structure": {"cell": {"a": 7.038, "b": 3.898, "c": 7.123, "beta": 107.66}, "sites": [["Y", "2m", 0.2382, 0, 0.7762], ["Y", "2n", 0.2369, 0.5, 0.2312], ["Co", "1a", 0, 0, 0], ["Se", "1f", 0, 0.5, 0.5], ["Se", "1g", 0.5, 0, 0.5], ["S", "1e", 0.5, 0.5, 0]], "relaxed_in": "r²SCAN", "starting_structure": "a calculated one from the Alexandria database"}, "values": {"band_gap_eV": 0.0}, "ground_state": {"method": "r²SCAN", "program": "dft", "energy_above_hull_meV_per_atom": 55, "band_gap_eV": 0.0, "magnetic_order": "antiferromagnetic"}, "notes_on_the_results": {"notes": ["The remaining notes are on the crystal's structure and ground state.", "Against the structure on which the magnetic orders were first compared, the lowest one's relaxation strains the crystal by up to 1.8% and shifts atoms by up to 0.13 Å."]}, "run_times": {"this_property": ["HSE06 single point with band energies (16 atoms, 48 k-points, bands at 10 k-points, spin-polarised): 98 s on 16 vCPUs (AMD EPYC).", "HSE06 single point with band energies (16 atoms, 48 k-points, bands at 10 k-points, spin-polarised): 64 s on 32 vCPUs (AMD EPYC).", "PBEsol+U single point, 2 runs (16 atoms, 6 k-points, spin-polarised): 8 to 9 s each on 4 vCPUs (AMD EPYC).", "PBEsol+U search for the lowest filling of the orbitals (16 atoms, 6 k-points, spin-polarised, light settings): 43 s on 4 vCPUs (AMD EPYC).", "Together these used 64 vCPU-minutes."]}}